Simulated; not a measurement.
{"formula": "Bi2NiGaO6", "space_group": "R3", "property": "magnetic ground state among collinear orders", "method": {"name": "r²SCAN+U (U = 2.4 eV on Ni)", "program": "dft", "known_error": "On oxides and halides with a U in our tests, it told rightly whether a magnet has a net moment or is an antiferromagnet in 158 of 184, missed measured ordered moments by 0.3 μB on average, and gave an order to 10 of 11 that really have none. Its competing phases and elements may have used one too. Put on one zero, their energies agreed within 0.13 meV per atom in nine of ten, but about one magnetic run in fifty ended in another state."}, "notes": ["The moments are spins alone, and a site's is that within a sphere whose radius is about 0.4 of its atom's shortest bond.", "A label such as Bi1 counts that element's sites, in the structure's order.", "The values with spin–orbit coupling rest on a further run, with no atom moved and the spins started along c. All the others leave it out.", "In our tests on oxides of divalent Mn or Ni, the gap in r²SCAN with a U was mostly too narrow, by up to 1.8 eV."], "caution": "Some of these results are doubtful; see the notes after them.", "structure": {"cell": {"a": 5.507, "c": 13.96}, "sites": [["Bi", "3a", 0, 0, 0], ["Bi", "3a", 0, 0, 0.4935], ["Ni", "3a", 0, 0, 0.216], ["Ga", "3a", 0, 0, 0.7169], ["O", "9b", 0.0813, 0.7203, 0.2852], ["O", "9b", 0.0963, 0.3469, 0.7818]], "relaxed_in": "r²SCAN+U (U = 2.4 eV on Ni)", "starting_structure": "a calculated one from the Alexandria database"}, "values": {"magnetic_order": "antiferromagnetic", "kind_of_order_is_decided_in_this_method": false, "net_moment_μB_per_formula_unit": 0.0, "site_moments_μB": {"Bi1": [0.09, -0.09], "Ni": [1.7, -1.7], "O1": [0.21, -0.21, 0.16, -0.16], "O2": [0.08, -0.08]}, "with_spin_orbit": {"sizes_of_spin_moments_μB": {"Ni": 1.69, "O": {"from": 0.08, "to": 0.22}}}, "without_it_on_the_same_k_points": {"sizes_of_spin_moments_μB": {"Ni": 1.7, "O": {"from": 0.08, "to": 0.21}}}, "list_of_orders": [{"order": "the ground state's order (spins opposed in 2/3 of the Ni–Ni pairs at 5.51 Å and 1/3 at 5.64 Å)", "energy_meV_per_magnetic_atom": -27}, {"order": "spins opposed in 2/3 of the Ni–Ni pairs at 5.51 Å and 2/3 at 5.64 Å", "energy_meV_per_magnetic_atom": -14.8}, {"order": "spins opposed in none of the Ni–Ni pairs at 5.51 Å and all at 5.64 Å", "energy_meV_per_magnetic_atom": -6.5}, {"order": "parallel spins", "energy_meV_per_magnetic_atom": 0}]}, "ground_state": {"method": "r²SCAN+U", "program": "dft", "energy_above_hull_meV_per_atom": 91}, "notes_on_the_results": {"notes": ["By their coarse meshes of k-points, the list's energies can be several meV off.", "The magnetic order is undecided, since the states that were compared may fill their orbitals differently. The values are for the one that ends lowest. Spins are opposed in 2/3 of the Ni–Ni pairs at 5.51 Å and in 1/3 at 5.64 Å. The spins form alternating (101) layers, 4.5 Å apart.", "This is the lowest state found from five collinear starts. The list's distances and energies, per Ni, are from rougher runs with fewer k-points, on the structure relaxed from parallel spins. With the two compared states relaxed and with the full k-points, this state lies 28 meV per Ni below parallel spins. The list leaves out the state without moments, which lies at +1726. In the list, the state at 0 is a metal.", "This order drops a symmetry axis through the Ni ions, whose partly filled d level can then take a filling of its orbitals that parallel spins may have missed. So its difference from parallel spins may not be a coupling of the spins, and the order is in doubt.", "The electrons with a U may settle in several states, and this is the lowest that a search found in this cell."]}}